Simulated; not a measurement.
{"formula": "SrAu2O4", "space_group": "I4_1/a", "property": "point defect", "of": {"defect": "C on O's site"}, "method": {"name": "HSE06 supercell at one k-point, with the atoms held where r²SCAN left them after a search in PBEsol, and corrected for its size", "program": "VASP 6.6.1, with our DFT code for the band gap and the permittivities, and pydefect 0.10.1 for the correction", "known_error": "Only two deep acceptors' levels were checked, which were 0.06 and 0.13 eV deeper than measured."}, "notes": ["Charges from +2 to −2 were calculated, in a supercell of 70 atoms whose images lie 10.2 Å apart. There, at one mean-value k-point, away from Γ, VASP relaxed 16 defect structures with PBEsol, and then, with r²SCAN, the best at each charge that the defect held. A relaxation stops, often at its first step in the second functional, once it is predicted to gain under 4 meV more in the first or 8 meV in the second, and that gain is counted. One that runs out of steps may have up to 50 meV left. The size correction (after Kumagai and Oba) uses a static permittivity of 8.9 to 10.8 by axis.", "Only the nearest neighbours are listed, so longer bonds may be left out.", "The remaining notes are on the crystal's structure and ground state.", "In our tests on compounds of Rh, Ir, Pd, Pt or Au with oxygen or a halogen, the gap in r²SCAN was typically 30 to 50% narrower than HSE06's, which may itself be too wide.", "With spin–orbit coupling a gap in r²SCAN is usually too narrow, so it needn't be nearer the real one than the gap without."], "caution": "Some of these results are doubtful; see the notes after them.", "structure": {"origin_choice": 2, "cell": {"a": 6.213, "c": 10.188}, "sites": [["Sr", "4a", 0, 0.25, 0.125], ["Au", "8d", 0, 0, 0.5], ["O", "16f", 0.151, 0.4692, 0.3268]], "relaxed_in": "r²SCAN", "starting_structure": "a measured one from the Crystallography Open Database"}, "values": {"host_band_gap_eV": 3.25, "stable_charges": [1, 0], "transition_levels": [{"charges": "+1/0", "above_valence_band_eV": null, "below_conduction_band_eV": null}]}, "ground_state": {"method": "r²SCAN", "program": "our DFT code", "energy_above_hull_meV_per_atom": 0, "magnetic_order": "none"}, "notes_on_the_results": {"notes": ["VASP then ran HSE06 on three of the defect's structures and on the perfect cell, with the atoms held. Those are the states that were stable in r²SCAN or might become so, and the hybrid hasn't tested any other charge. The valence-band top is the perfect cell's highest level, moved by r²SCAN's step from its k-point to the true top, and the gap of 3.3 eV is HSE06's by our DFT code. These values leave out spin–orbit coupling, which narrows the ground state's gap by 0.11 eV.", "A carrier that is widely spread in r²SCAN isn't shown to be localised in the hybrid. In so small a cell its exchange with itself and the size correction then make its level too deep, so that isn't settled.", "As the Fermi level rises through the gap, the defect's charge goes from +1 to 0. (+1/0) isn't settled, and came out 1.15 eV above the valence-band top and 2.10 eV below the conduction-band bottom. No negative state was found to be stable in the gap (though the crossing (0/−1) lies only 0.43 eV inside the conduction band).", "Counting from the valence-band top, the study from r²SCAN's energies, in the same gap, has (+1/0) at 0.30 eV.", "At a charge of 0, it has 1 O at 1.23 Å and 2 Au at 1.95 to 2.04 Å, where O had 2 Au at 2.01 Å and 2 Sr at 2.61 to 2.64 Å (of which 2 Sr are now 3.14 to 3.72 Å away), and lies 1.0 Å off the site, and one O atom has moved 1.4 Å off its site. At a charge of +1, with one unpaired electron and 66% of the atoms' spin on two O and one Au, it has 1 O at 1.24 Å and 2 Au at 1.95 to 2.02 Å, where O had 2 Au at 2.01 Å and 2 Sr at 2.61 to 2.64 Å (of which 2 Sr are now 3.12 to 3.71 Å away), and lies 1.0 Å off the site, and one O atom has moved 1.3 Å towards the defect's site.", "At a charge of +1, HSE06 leaves a force of 1.9 eV/Å, net of any in the perfect cell, on an atom, so that state might gain up to some tenths of an eV by relaxing.", "HSE06 often makes so wide a gap too narrow, by a few tenths of an eV or, in the widest, by over 2 eV, so levels may lie further from one edge or both than is given, and one just inside the true gap may be missed."]}, "run_times": {"this_property": ["Our DFT code, r²SCAN single point (14 atoms, 4×4×4 k-mesh): 8 s on 4 vCPUs (AMD EPYC).", "Our DFT code, HSE06 single point with band energies (14 atoms, 4×4×4 k-mesh, bands at 2 k-points): 44 s on 16 vCPUs (AMD EPYC).", "Our DFT code, r²SCAN single point with band energies (14 atoms, 5×5×5 k-mesh, bands at 4 k-points): 10 s on 4 vCPUs (AMD EPYC).", "Our DFT code, r²SCAN DFPT Γ-point phonons, permittivity and Born charges with their ground state (14 atoms, 75 k-points, further k-points of its own for the field's response): 20 s on 16 vCPUs (AMD EPYC).", "pydefect, finite-size charge corrections, 19 runs: 2 to 3 s each on 4 vCPUs (AMD EPYC), summing to 39 s.", "Its runs, timed or not, include those on the perfect crystal, and the semilocal search for the defect's structures."]}}